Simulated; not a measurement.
{"formula": "HSCl7", "space_group": "P-1", "property": "spin–orbit splittings at the band edges", "method": {"name": "r²SCAN with spin–orbit coupling", "program": "dft", "known_error": "In our tests on 11 semiconductors with no atom heavier than tellurium, r²SCAN's split-off energies were typically 5% under the measured ones (in Carrier and Wei, arXiv:cond-mat/0403409), while its gaps are usually too narrow, and its spin splittings have had only one test against measurement (Sakano et al., arXiv:1205.3005)."}, "notes": ["The bands, and so the gap, were made self-consistent with spin–orbit coupling, with no atom moved.", "The crystal has an inversion, which with time reversal keeps every level twofold, so no band's spins are split.", "Coordinates of k are in the reciprocal axes of the conventional cell.", "The remaining notes are on the crystal's structure and ground state.", "DFT overbinds the Cl₃⁻ ion. In our test of the free ion, Cl⁻ and Cl₂ bind by 1.07 eV in CCSD(T), but by 1.50 in r²SCAN and 1.29 in HSE06. So a crystal that holds it can seem more stable than it is, by about that difference for each ion. In our tests on three salts of Br₃⁻ and I₃⁻, which are measured from the solid halogens, r²SCAN and HSE06 differed by under 0.1 eV, against 0.6 to 0.7 for those of F₃⁻.", "In a crystal of molecules, the gap in r²SCAN+rVV10 was typically 35 to 45% narrower than by G₀W₀ in our tests."], "values": {"r²SCAN_gap_without_the_coupling_eV": 2.47, "r²SCAN_gap_with_the_coupling_eV": 2.47, "valence_top_at": "zone-boundary point k = (0.5, 0, 0)", "conduction_bottom_at": "zone-boundary point k = (0.5, 0.5, −0.5)", "valence_spin_splitting_meV": 0, "valence_spin_splitting_coefficient_α_eV_Å": 0, "conduction_spin_splitting_meV": 0, "conduction_spin_splitting_coefficient_α_eV_Å": 0}, "structure": {"cell": {"a": 7.781, "b": 7.91, "c": 7.946, "alpha": 96.3, "beta": 102.23, "gamma": 91.4}, "sites": [["H", "2i", 0.1667, 0.3246, 0.0415], ["S", "2i", 0.3154, 0.7348, 0.279], ["Cl", "2i", 0.0676, 0.2694, 0.7952], ["Cl", "2i", 0.1597, 0.9766, 0.8415], ["Cl", "2i", 0.2453, 0.7259, 0.8878], ["Cl", "2i", 0.2468, 0.3539, 0.2109], ["Cl", "2i", 0.3099, 0.9891, 0.2858], ["Cl", "2i", 0.3094, 0.7028, 0.527], ["Cl", "2i", 0.4251, 0.2968, 0.7217]], "relaxed_in": "r²SCAN+rVV10", "starting_structure": "a guess, made by putting other elements into another crystal's structure, and relaxing or resizing it with learned potentials"}, "ground_state": {"method": "r²SCAN+rVV10", "program": "dft", "energy_above_hull_meV_per_atom": 16, "magnetic_order": "none"}, "notes_on_the_results": {"notes": ["Without the coupling, neither edge is a threefold level that lies clear of the other bands, so no split-off energy is given."]}, "run_times": {"this_property": ["r²SCAN single point (18 atoms, 3×3×3 k-mesh): 15 s on 4 vCPUs (Intel Xeon).", "r²SCAN single point (18 atoms, 96 k-points): 15 s on 16 vCPUs (Intel Xeon).", "r²SCAN single point with band energies, 2 runs (18 atoms, 3×3×3 k-mesh): 19 s (bands at 29 k-points) and 31 s (bands at 92 k-points) on 16 vCPUs (Intel Xeon).", "r²SCAN+SOC single point with band energies (18 atoms, 3×3×3 k-mesh, with a search for the band edges over many further k-points): 20 s on 16 vCPUs (Intel Xeon).", "Together these used 24 vCPU-minutes."]}}